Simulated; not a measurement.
{"formula": "Sb2Se3", "space_group": "Pnma", "property": "sound speeds, the Debye temperature, and rough estimates of the thermal conductivity", "method": {"name": "Christoffel's equation for sound, starting from the crystal as relaxed in revPBE+D3", "program": "dft", "run_in": "revPBE+D3", "by_quantity": ["Debye temperature, longitudinal speed of sound, transverse speed of sound: revPBE+D3, from the elastic constants"], "in_general": "The elastic constants, from strained cells in the ground state's own method, give the speeds and the Debye temperature. Cahill's model gives the conductivity of a glass, and Slack's formula a rough one for the crystal, with no scattering calculated and the anharmonicity guessed from Poisson's ratio. In our test on 51 measured crystals, with r²SCAN's elastic constants, Slack's was typically off by a factor of 2.6, either way. The ground state's own program gives the stresses. Our own scripts fit the elastic constants to them, and apply the published formulas."}, "structure": {"cell": {"a": 11.403, "b": 3.966, "c": 11.247}, "sites": [["Sb", "4c", 0.0123, 0.25, 0.1704], ["Sb", "4c", 0.3447, 0.25, 0.9587], ["Se", "4c", 0.058, 0.25, 0.6326], ["Se", "4c", 0.2182, 0.25, 0.2979], ["Se", "4c", 0.3713, 0.25, 0.5551]], "relaxed_in": "revPBE+D3", "starting_structure": "a measured one from the Crystallography Open Database"}, "values": {"longitudinal_sound_speed_of_a_polycrystal_in_km/s": 3.22, "shear_sound_speed_of_a_polycrystal_in_km/s": 1.82, "Debye_mean_of_the_sound_speeds_in_km/s": 2.0, "highest_sound_speed_in_any_direction_in_km/s": 3.73, "lowest_sound_speed_in_any_direction_in_km/s": 1.33, "acoustic_impedance_of_a_polycrystal_in_MRayl": 20.2, "Debye_temperature_from_the_elastic_constants_in_K": 203, "least_lattice_thermal_conductivity_at_300_K_by_Cahill's_model_in_W/(m_K)": 0.43, "lattice_thermal_conductivity_at_300_K_by_Slack's_formula_in_W/(m_K)": 1.4}, "notes_on_the_results": {"notes": ["Sound, from the elastic constants by the DFT code's revPBE+D3: in a polycrystal 3.22 km/s lengthwise and 1.82 in shear, from a bulk modulus of 37.3 GPa, a shear modulus of 20.8 GPa and a density of 6.27 g/cm³. Its acoustic impedance is 20.2 MRayl.", "The three waves' speeds in km/s are 2.87, 1.97 and 1.33 along a; 3.67, 2.24 and 1.33 along b; 3.30, 2.24 and 1.97 along c. Over all directions they range from 1.33 to 3.73.", "Debye temperature: 203 K, from a mean speed of 2.00 km/s, which is over the single crystal's directions and weights the slowest waves most.", "Cahill's model gives 0.43 W/(m K) at 300 K for the conductivity that its lattice would have as a glass, which is roughly the least that it could have.", "Slack's formula gives 1.4 W/(m K) at 300 K, for 20 atoms in the primitive cell and a Grüneisen parameter of 1.57, which is only guessed from Poisson's ratio, 0.26. No scattering of phonons was calculated."]}, "run_times": {"this_calculation": ["revPBE+D3 relaxation in a fixed cell for the elastic constants, 7 runs (20 atoms, 108 k-points): from 94 s (4 steps) to 4.9 min (6 steps) on 16 vCPUs (Intel Xeon), summing to 26 min.", "revPBE+D3 single point for the elastic constants (20 atoms, 108 k-points): 29 s on 4 vCPUs (Intel Xeon).", "Together these used 6.9 vCPU-hours."]}}